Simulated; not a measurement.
{"formula": "Na5Hf2F13", "space_group": "C2/m", "property": "lattice thermal conductivity", "of": {"temperature_K": 600}, "method": {"name": "the phonons' Boltzmann equation with three-phonon, four-phonon and isotope scattering, and wave-like tunnelling between branches, on forces from r²SCAN", "program": "The DFT code, phono3py 4.13 and FourPhonon 1.3, with our own scripts for the force constants", "known_error": "In our tests near 300 K, some in PBEsol, crystals that were too anharmonic for this method or had imaginary modes came out at 0.3 to 4 times the measured value."}, "notes": ["An element's sites are numbered in the order in which the structure lists them.", "Wavevectors q are in the reciprocal axes of the conventional cell.", "The values leave out spin–orbit coupling.", "The remaining notes are on the crystal's structure and ground state.", "The gap of a halide in r²SCAN is typically 25 to 35% too narrow, by our tests."], "caution": "Some of these results are doubtful; see the notes after them.", "values": {"conductivity_W_per_m_K": null}, "structure": {"cell": {"a": 11.526, "b": 5.476, "c": 8.376, "beta": 97.25}, "sites": [["Na", "2a", 0, 0, 0], ["Na", "4i", 0.164, 0, 0.4278], ["Na", "4i", 0.2777, 0, 0.8456], ["Hf", "4i", 0.4268, 0, 0.2558], ["F", "2d", 0, 0.5, 0.5], ["F", "8j", 0.0619, 0.2618, 0.2498], ["F", "8j", 0.1337, 0.2741, 0.9303], ["F", "8j", 0.1814, 0.2624, 0.6429]], "relaxed_in": "r²SCAN", "starting_structure": "a measured one from the Crystallography Open Database"}, "ground_state": {"method": "r²SCAN", "program": "dft", "energy_above_hull_meV_per_atom": 0, "magnetic_order": "none"}, "notes_on_the_results": {"notes": ["The conductivity isn't settled, since at 600 K the calculated widths of its phonons are on average 26.3% of their frequencies, counting none as over 100%, and we trust this perturbation theory only up to 8%. Without four-phonon scattering, whose calculated rates are unsure once they are so high, the mean width would be 15.1%. The fitted force constants give no imaginary phonon.", "The solution itself came to 0.79 W/(m K), as a mean over directions. That and the figures below may be far off, and count as no values. In our tests, crystals that were too anharmonic mostly came out at 0.4 to 0.9 times their measured conductivities, but CuI at 4 times. The force constants were fitted to the forces in 70 randomly displaced supercells, with Born charges found by perturbation theory with r²SCAN.", "By direction, the solution came to 0.65 W/(m K) along a, 0.83 along b and 0.88 along c, and its principal values are 0.64, 0.83 and 0.90. The lowest lies 11° from a.", "The heat capacity is 3.04 MJ/(m³ K). In displacements as large as classical thermal motion's, the cubic forces are 28% of the harmonic ones. The strongest bonds set that figure, which says little of a loosely held atom. Over all the modes, most of which carry little heat, the phonons' widths are on average 26.3% of their frequencies, and would be 15.1% without four-phonon scattering. Four-phonon collisions make 37% of the scattering of those that carry the heat.", "Half of the heat is carried by phonons below 53 cm⁻¹, and nine tenths below 432, in a spectrum that reaches 594. Half is carried by free paths of over 0.91 nm, in modes that hold 1.2% of the heat capacity. Half is carried by phonons that are faster than 1.9 km/s, and half by those that live longer than 0.58 ps. These medians follow whichever modes still carry the heat, so more scattering can raise them.", "By frequency, in steps of 50 cm⁻¹ from zero, the shares of the heat are 47, 20, 8, 3, 3, 4, 2, 2, 3 and 5%, with 4% above 500. By branch, counted from the lowest at each wavevector, the first 6 carry 13, 29, 15, 3, 2 and 2%, and the other 54 together 36%.", "These are the 8 modes with the largest shares of the heat on this mesh of 270 wavevectors, each with its number of equivalent wavevectors, its frequency, speed and lifetime, and their joint share: branch 2 at q = (0, 0, 1/5), ×2, 20 cm⁻¹, 2.6 km/s, 7.4 ps, 5.2%; branch 2 at q = (1/3, 0, 0), ×2, 24 cm⁻¹, 2.4 km/s, 3.9 ps, 2.9%; branch 2 at q = (1/3, 0, −1/5), ×2, 28 cm⁻¹, 2.4 km/s, 4.1 ps, 2.6%; branch 2 at q = (1/3, 1/9, −1/5), ×4, 33 cm⁻¹, 2.3 km/s, 2.4 ps, 2.3%; branch 3 at q = (1/3, 0, 0), ×2, 42 cm⁻¹, 4.1 km/s, 1.0 ps, 2.2%; branch 3 at q = (1/3, 1/9, 0), ×4, 47 cm⁻¹, 3.5 km/s, 0.83 ps, 2.0%; branch 1 at q = (0, 1/9, 1/5), ×4, 24 cm⁻¹, 2.3 km/s, 2.1 ps, 1.9%; branch 2 at q = (1/3, 1/9, 0), ×4, 30 cm⁻¹, 2.2 km/s, 1.8 ps, 1.7%. The modes nearest Γ also stand for the longer waves that the mesh misses, so their shares, and those of the lowest frequencies, depend on the mesh. The four-phonon rates are sampled at random, so the lifetime and share of a mode that is scattered mostly that way can be far off.", "It would be 21% higher without four-phonon scattering, the same with one isotope of each element, and the same by relaxation times, which treat every collision as resisting the flow. Tunnelling between modes gives 74% of it, or 0.59 W/(m K), which is left out of the shares of the heat above. Our own correction for the longest sound waves, which phono3py's mesh samples poorly, gives 4% of the conductivity. In grains of 100 nm, whose walls scatter every phonon, it is 0.78 W/(m K), or 99% as much. That includes 0.59 W/(m K) of tunnelling, which was calculated again with the walls' scattering added to the modes' widths. Of the heat in those grains, tunnelling aside, half is carried below 55 cm⁻¹ and nine tenths below 438, and the lowest three branches carry 55%. With tunnelling, the conductivity within such a grain is 0.64 W/(m K) along a, 0.83 along b and 0.87 along c. Tunnelling isn't calculated again for the mean values without four-phonon scattering and with one isotope of each element, but is held at 0.59 W/(m K).", "By the fitted force constants, the lowest optical mode at Γ is 53 cm⁻¹, with 87% of its kinetic energy on F (34% on F2 and 25% on F1) and 11% on Na (11% on Na2); and the lowest mode of the waves that double the cell, at q = (1, 0, 1/2), is 29 cm⁻¹, moving the atoms mostly along b, with 54% of its kinetic energy on F (22% on F2 and 18% on F1) and 44% on Hf. Under 40 cm⁻¹ the fit can be off by tens of cm⁻¹, and can hide a weak instability. A mode can be low because its atoms are heavy, so these shares needn't show which atom is held most loosely.", "At 600 K its phonons are strongly damped. Heat then also shifts their frequencies, which is left out, and can change the value by a third or more.", "A separate calculation of its harmonic spectrum, by frozen waves, found no imaginary mode at its own wavevectors."]}, "run_times": {"this_property": ["Drawing of randomly displaced supercells: 2 s on 4 vCPUs (AMD EPYC).", "r²SCAN single point, 70 runs: from 8 s (80 atoms, 4 k-points) to 22 s (100 atoms, 6 k-points) on 16 vCPUs (AMD EPYC), summing to 14 min.", "r²SCAN single point, 4 runs (60 atoms, 4 k-points): 15 to 17 s each on 4 vCPUs (AMD EPYC), summing to 65 s.", "r²SCAN DFPT permittivity and Born charges with their ground state (20 atoms, 36 k-points, further k-points of its own for the field's response): 16 s on 16 vCPUs (AMD EPYC).", "phono3py and FourPhonon, phonon Boltzmann transport with three-phonon scattering and randomly sampled four-phonon processes, after a fit of force constants to given forces (20 atoms, 270 three-phonon q-points): 4.4 min on 16 vCPUs (AMD EPYC).", "Together these used 5.1 vCPU-hours."]}}